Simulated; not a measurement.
{"formula": "NaCaAlSi2O7", "space_group": "Cmm2", "property": "refractive index and optical absorption", "method": {"name": "r²SCAN by independent particles, moved to HSE06's gap, without excitons, local fields, phonons or spin–orbit coupling", "program": "dft", "known_error": "In our tests on 54 crystals with direct gaps over 1.2 eV, it missed the refractive index measured below the gap by 3% on average, while Abbe numbers were about a quarter too high, and absorption near the edge was often only half the measured."}, "notes": ["The onsets share the error of HSE06's gap. In our tests on 19 crystals other than halides to which it gave over 6 eV, HSE06 missed the measured gap, mostly an edge of absorption, by 0.65 eV on average, and was usually too narrow.", "The remaining notes are on the crystal's structure and ground state.", "The gap in r²SCAN is typically 20 to 30% too narrow, by our tests."], "values": {"refractive_index_at_long_wavelengths": 1.6, "electronic_permittivity": 2.55, "refractive_index_at_589_nm": 1.61, "refractive_index_at_589_nm_by_polarisation": {"along a": 1.6, "along b": 1.61, "along c": 1.62}, "birefringence_at_long_wavelengths": 0.02, "birefringence_at_589_nm": 0.02, "abbe_number": 71, "onset_of_direct_absorption_at_1_per_μm_eV": 6.94, "onset_above_band_gap_eV": 0.48, "onset_of_direct_absorption_at_10_per_μm_eV": 7.93, "direct_absorption_at_589_nm_per_μm": 0, "efficiency_of_an_ideal_solar_cell_0.5_μm_thick_by_direct_absorption_percent": 0.0}, "measured": ["Measured on NaCaAlSi2O7 (sodium melilite, P-421m): refractive index 1.575 (at 589 nm, along c).", "Measured on NaCaAlSi2O7 (sodium melilite, P-421m): refractive index 1.58 (at 589 nm, in the basal plane)."], "structure": {"cell": {"a": 10.757, "b": 10.822, "c": 5.039}, "sites": [["Na", "4d", 0.1568, 0, 0], ["Ca", "4e", 0, 0.3379, 0.031], ["Al", "4c", 0.25, 0.25, 0.5154], ["Si", "4d", 0.3576, 0, 0.5646], ["Si", "4e", 0, 0.143, 0.4703], ["O", "2a", 0, 0, 0.3608], ["O", "2b", 0, 0.5, 0.6989], ["O", "4d", 0.3651, 0, 0.2494], ["O", "4e", 0, 0.1554, 0.7833], ["O", "8f", 0.1198, 0.2084, 0.324], ["O", "8f", 0.2042, 0.3786, 0.7034]], "relaxed_in": "r²SCAN", "starting_structure": "a calculated one from the Materials Project"}, "ground_state": {"method": "r²SCAN", "program": "dft", "energy_above_hull_meV_per_atom": 5, "magnetic_order": "none"}, "notes_on_the_results": {"notes": ["Every transition is moved up by 1.07 eV, which makes the least direct gap 6.77 eV, as in HSE06. The band gap in HSE06 is 6.46 eV, and without phonons nothing is absorbed between the two.", "The transition across r²SCAN's least direct gap, at Γ, is weak: its Kane energy 2|p|²/m is 0.45 eV, as a mean over polarisations (0.23 along a, 1.1 along b and 0.00 along c). That is summed over the 2 transitions within about 0.03 eV of the lowest. The first transition at that point whose mean Kane energy is 1 eV or more lies 0.14 eV higher.", "Some polarisation reaches 1 per μm at 6.91 eV, and at 7.23 eV all of them do, a spread of 0.32 eV. By axis, it is first reached at 6.92 eV along a, 6.93 eV along b and 7.23 eV along c.", "Up to 14 eV, the mean ε₂, smoothed by 0.1 eV, has a peak of 2.8 at 10.8 eV."]}, "run_times": {"this_property": ["HSE06 single point with band energies (24 atoms, 16 k-points, bands at 1 k-point): 17 s on 16 vCPUs (Intel Xeon).", "r²SCAN single point with independent-particle optics (24 atoms, 54 k-points, 153 bands, k·p interpolation between the k-points): 2.3 min on 4 vCPUs (Intel Xeon).", "r²SCAN single point with independent-particle optics (24 atoms, 54 k-points, 1 k-point for the optics, 57 empty bands): 40 s on 4 vCPUs (Intel Xeon).", "Together these used 16 vCPU-minutes."]}}